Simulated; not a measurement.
{"formula": "SiC", "space_group": "P3m1", "property": "orbital make-up of the electronic states", "method": {"name": "r²SCAN, with Löwdin's projections of the states", "program": "our DFT code", "known_error": "In our tests on 61 crystals, our DFT code and VASP agreed within 0.05 eV on a centre and 1 point on a share nine times in ten, but another choice of orbitals often changes a share by 10 to 60% of itself, and typically moves a centre by 0.1 eV, or by 0.3 for an early metal's d and 0.7 for a metal's p."}, "notes": ["Our DFT code projects the states on free atoms' orbitals, made orthogonal by Löwdin's method, and our own script averages over energy, so counts and shares are approximate.", "A shell's centre is the mean energy of the middle 80% of its filled states, over all its element's atoms, and its marks are the means around their 10% and 90% points. Its count includes its share of the bonds, so a formally empty shell has one too.", "Energies are from the valence-band top, and states are counted down to −17 eV. A shell may have gaps between its marks, so its centre is a mean and needn't be a level. Weight in a distant band can pull a mark far out, and the centre too.", "The shares of the highest filled and the lowest empty state are means over any states that are degenerate with them. Those within 0.3 eV can differ, since a flatter band nearby can outweigh that state.", "The remaining notes are on the crystal's structure and ground state.", "The gap in r²SCAN is typically 20 to 30% too narrow, by our tests."], "caution": "Some of these results are doubtful; see the notes after them.", "structure": {"cell": {"a": 3.078, "c": 12.593}, "sites": [["Si", "1a", 0, 0, 0], ["Si", "1a", 0, 0, 0.4005], ["Si", "1b", "1/3", "2/3", 0.2001], ["Si", "1b", "1/3", "2/3", 0.6005], ["Si", "1c", "2/3", "1/3", 0.8003], ["C", "1a", 0, 0, 0.15], ["C", "1a", 0, 0, 0.5509], ["C", "1b", "1/3", "2/3", 0.3505], ["C", "1b", "1/3", "2/3", 0.7505], ["C", "1c", "2/3", "1/3", 0.9503]], "relaxed_in": "r²SCAN", "starting_structure": "a calculated one from the Materials Project"}, "values": {"filled_shells": {"Si 3p": {"electrons_per_atom": 2.0, "centre_eV": null, "lower_mark_eV": null, "upper_mark_eV": -1.8}, "C 2p": {"electrons_per_atom": 3.8, "centre_eV": -3.68, "lower_mark_eV": -7.7, "upper_mark_eV": -1.1}}, "shares_within_0.3_eV_of_the_valence_band_top_percent": {"C 2p": 89, "Si 3p": 7, "the rest": 4}, "shares_within_0.3_eV_of_the_conduction_band_bottom_percent": {"Si 3p": 50, "C 2p": 5, "the rest": 45}, "shares_of_the_highest_filled_state_percent": {"C 2p": 92, "Si 3p": 4, "the rest": 4}, "shares_of_the_lowest_empty_state_percent": {"Si 3p": 52, "C 2p": 2, "the rest": 46}}, "ground_state": {"method": "r²SCAN", "program": "our DFT code", "energy_above_hull_meV_per_atom": 0, "magnetic_order": "none"}, "notes_on_the_results": {"notes": ["Part of Si 3p lies far down, among the s bands, which pull its lower mark down to −13.2 eV, and can pull its centre too, which comes out at −6.20 eV, so neither is given as a value.", "The rest of the states lies in shells that aren't named, such as most elements' outer s, or in no orbital, as between the atoms. At the conduction-band bottom it is so large that the named shells are a poor description.", "The remaining notes are on the crystal's structure and ground state.", "Another structure of this formula is level with the crystal within the error of its estimate. The estimate rests on a stored DFT result in VASP's r²SCAN, shifted by a fit to the scale of our DFT code's r²SCAN. Only the shift depends on a structure that a learned potential relaxed."]}, "run_times": {"this_property": ["Our DFT code, r²SCAN single point with density of states (10 atoms, 300 k-points, 2,205-point k-mesh for the density of states): 5 s on 16 vCPUs (AMD EPYC)."]}}